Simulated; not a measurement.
{"formula": "Li3NbO4", "space_group": "P2/c", "property": "point defect", "of": {"defect": "Ti on Nb's site"}, "method": {"name": "HSE06 supercell at one k-point, with the atoms held where r²SCAN left them after a search in PBEsol, and corrected for its size", "program": "VASP 6.6.1, with our DFT code for the band gap and the permittivities, and pydefect 0.10.1 for the correction", "known_error": "Only two deep acceptors' levels were checked, which were 0.06 and 0.13 eV deeper than measured; it binds localised holes less deeply than our study in r²SCAN, by up to 2 eV in the widest gaps."}, "notes": ["Charges from +3 to −1 were calculated, in a supercell of 96 atoms whose images lie 9.8 Å apart. There, at one mean-value k-point, away from Γ, VASP relaxed 19 defect structures with PBEsol, and then, with r²SCAN, the best at each charge that the defect held. A relaxation stops, often at its first step in the second functional, once it is predicted to gain under 4 meV more in the first or 8 meV in the second, and that gain is counted. One that runs out of steps may have up to 50 meV left. The size correction (after Kumagai and Oba) uses a static permittivity of 15 to 29 by axis.", "VASP then ran HSE06 on five of the defect's structures and on the perfect cell, with the atoms held. Those are the states that were stable in r²SCAN or might become so, with any other spin that lay lowest in PBEsol but that neither of the two could hold, and the hybrid hasn't tested any other charge. The valence-band top is the perfect cell's highest level, moved by r²SCAN's step from its k-point to the true top, and the gap of 5.5 eV is HSE06's by our DFT code.", "Where Ti has a partly filled d or f shell, its levels are less sure, since its structures and spins come from semilocal functionals, and a hybrid too can misplace such a shell.", "This Ti has no valence electron left to give once the defect's charge is −1, so at +1 the further holes are on the host's atoms. Only the nearest neighbours are listed, so longer bonds may be left out.", "In such a compound of Nb, HSE06's gap may be too wide as well as too narrow, and the levels' depths err with it.", "The remaining notes are on the crystal's structure and ground state.", "In a wide-gap oxide of Ti, V, Nb, Ta, Mo or W, the gap in r²SCAN is typically 0 to 15% below the measured edge of absorption, by our tests."], "caution": "Some of these results are doubtful; see the notes after them.", "structure": {"cell": {"a": 5.11, "b": 6.009, "c": 5.109, "beta": 108.78}, "sites": [["Li", "2e", 0, 0.0884, 0.25], ["Li", "2e", 0, 0.6283, 0.25], ["Li", "2f", 0.5, 0.8713, 0.25], ["Nb", "2f", 0.5, 0.3416, 0.25], ["O", "4g", 0.257, 0.136, 0.0172], ["O", "4g", 0.2749, 0.3901, 0.4976]], "relaxed_in": "r²SCAN", "starting_structure": "a calculated one from the Open Quantum Materials Database"}, "values": {"host_band_gap_eV": 5.48, "stable_charges": [1, -1], "further_charges_may_be_stable": true, "transition_levels": [{"charges": "+1/-1", "above_valence_band_eV": 1.25, "below_conduction_band_eV": 4.23}]}, "ground_state": {"method": "r²SCAN", "program": "our DFT code", "energy_above_hull_meV_per_atom": 6, "magnetic_order": "none"}, "notes_on_the_results": {"notes": ["A charge of +2 isn't counted, since in r²SCAN the last carrier at +2 lies on the host, and is repelled by the defect.", "As the Fermi level rises through the gap, the defect's charge seems to go from +2 to +1, then −1. (+2/+1) isn't settled, and came out 0.59 eV above the valence-band top and 4.89 eV below the conduction-band bottom. (+1/−1) lies 1.25 eV above the valence-band top and 4.23 eV below the conduction-band bottom. It takes more than one electron at once (negative U), and there the charge 0 lies 0.30 eV higher.", "Counting from the valence-band top, the study from r²SCAN's energies, in the same gap, has (+2/+1) at 0.65 eV; (+1/0) unsettled at 0.91 eV; (0/−1) at 1.37 eV. That study's energy at a charge of 0 isn't plain r²SCAN's, whose self-interaction tends to spread a carrier. The trapped hole's energy is taken from its orbital, as calculated in the same structure without that carrier. Not all of that study's levels are settled.", "At a charge of −1, it has 6 O at 1.84 to 2.18 Å, where Nb had 6 O at 1.88 to 2.15 Å. At a charge of +1, it has 6 O at 1.88 to 1.98 Å, where Nb had 6 O at 1.88 to 2.15 Å, and lies 0.5 Å off the site, and two O have formed a bond of 1.54 Å. At a charge of +2, with one unpaired electron and 87% of the atoms' spin on two O, it has 6 O at 1.84 to 2.09 Å, where Nb had 6 O at 1.88 to 2.15 Å, and lies 0.6 Å off the site, and 2 O atoms have moved 0.7 to 0.8 Å off their sites, and two O have formed a bond of 1.37 Å.", "At a charge of +2, HSE06 leaves a force of 0.9 eV/Å, net of any in the perfect cell, on an atom, so that state might gain up to some tenths of an eV by relaxing. With self-interaction taken out, the study in r²SCAN traps a hole 1.37 eV from the valence-band top, at a charge of 0. Methods can differ by half an eV or more on such a carrier, even on one structure.", "The remaining notes are on the crystal's structure and ground state.", "The crystal lies 6 meV per atom above another structure of this formula, a measured one (COD 2009724) in space group I-43m."]}, "run_times": {"this_property": ["Our DFT code, r²SCAN single point (16 atoms, 60 k-points): 5 s on 4 vCPUs (Intel Xeon).", "Our DFT code, HSE06 single point with band energies (16 atoms, 45 k-points, bands at 6 k-points): 29 s on 16 vCPUs (AMD EPYC).", "Our DFT code, r²SCAN single point with band energies (16 atoms, 144 k-points, bands at 4 k-points): 9 s on 4 vCPUs (Intel Xeon).", "Our DFT code, r²SCAN DFPT Γ-point phonons, permittivity and Born charges with their ground state (16 atoms, 60 k-points, further k-points of its own for the field's response): 24 s on 16 vCPUs (AMD EPYC).", "pydefect, finite-size charge corrections, 31 runs: 2 to 5 s each on 4 vCPUs, summing to 86 s.", "Its runs, timed or not, include those on the perfect crystal, and the semilocal search for the defect's structures."]}}